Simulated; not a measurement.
{"material": "AgMg(110) on CaMoO₄(112) (scheelite structure)", "family": "metal films on ceramics with which they would react", "design": {"metal": "AgMg(110)", "substrate": "CaMoO4(112)"}, "interface": "AgMg(110) on CaMoO₄(112) (scheelite structure)", "metal_structure": "caesium chloride", "model": "A clean film on a clean face, at 0 K. It is strained to a common cell with at least six of its atoms to a layer, and never to a smaller one or a multiple of that, even where the two lattices match, so it usually meets the face at many different sites. The work of adhesion is the work to part them, or twice the metal's surface energy if that is less. The contact angle follows from it by the Young–Dupré equation.", "method": "r²SCAN+rVV10 with PAW at 450 eV, in the DFT code. The learned potential PET-MAD searched for the face's reconstruction and the film's placing, and DFT relaxed the lowest that it found, with the ceramic's lower half held and the film's outer layers rigid. There is no dipole correction. Each material's crystal and surface energy, and an insulator's band edges, were calculated once beforehand, and aren't among this design's timed runs.", "check_against_measurements": {"summary": "This method failed its check. On 45 pairs that would react, changes in the work of adhesion were 1.3 J/m² from those of liquid drops, mostly read at second hand, where 0.45 was allowed and predicting none gives 0.94. Under half of the large changes had the right sign. The drops' works were divided by 0.78, for temperature. A real drop lies on the products of its reaction, while this film lies on the unreacted crystal. The angle was not scored, and the height and any barrier are unchecked.", "properties": {}}, "known_limit": "The work to part is the strained film's, while the metal's surface energy is the unstrained one. The contact angle, the cap on the work of adhesion and any interface energy therefore mix the two, and may be biased where the strain changes the film's area by over 5%, as it does in this cell. The size of that bias wasn't calculated.", "warnings": ["A barrier below about 1 eV may be no barrier at all, since r²SCAN's Fermi level stops near its own conduction edge, which lies up to 0.8 eV below HSE06's.", "There is no Hubbard U, and no spin unless the metal is a magnet, so electrons that pass to the oxide's cations are poorly described.", "The film is perfectly ordered, and none of its elements is let gather at a face. Its contact angle is only formal."], "work_of_adhesion_J_per_m2": 0.86, "work_to_part_J_per_m2": 0.86, "work_to_part_before_sides_relax_J_per_m2": 1.48, "work_to_part_by_PET_MAD_J_per_m2": 0.76, "given_back_as_sides_relax_J_per_m2": {"film": 0.19, "ceramic": 0.43}, "contact_angle_degrees": 102, "metal_surface_energy_J_per_m2": 1.09, "ceramic_surface_energy_mean_of_both_faces_J_per_m2": 0.8, "first_layer_above_highest_ceramic_atom_angstrom": 1.18, "first_layer_to_nearest_ceramic_atom": {"Ag–O": {"least_angstrom": 2.48, "mean_angstrom": 2.92, "film_atoms": 6, "film_atoms_near_the_least": 3, "near_means_within_angstrom": 0.35}, "Ag–Ca": {"least_angstrom": 3.27, "mean_angstrom": 3.75, "film_atoms": 6, "film_atoms_near_the_least": 3, "near_means_within_angstrom": 0.35}, "Ag–Mo": {"least_angstrom": 3.33, "mean_angstrom": 3.99, "film_atoms": 6, "film_atoms_near_the_least": 2, "near_means_within_angstrom": 0.35}, "Mg–O": {"least_angstrom": 2.04, "mean_angstrom": 2.09, "film_atoms": 6, "film_atoms_near_the_least": 6, "near_means_within_angstrom": 0.35}, "Mg–Ca": {"least_angstrom": 3.29, "mean_angstrom": 3.61, "film_atoms": 6, "film_atoms_near_the_least": 3, "near_means_within_angstrom": 0.35}, "Mg–Mo": {"least_angstrom": 3.27, "mean_angstrom": 3.44, "film_atoms": 6, "film_atoms_near_the_least": 5, "near_means_within_angstrom": 0.35}}, "in_the_top_angstrom_of_a_cell_of_the_bare_face": "2 O", "area_angstrom2": 99.2, "film_principal_strains": [0.0549, 0.0257], "angle_as_laid_between_film_shortest_in_plane_bond_and_face_shortest_repeat_degrees": 55.5, "k_mesh": [4, 2, 1], "electron_barrier_with_HSE06_edges_eV": 0.46, "ceramic_HSE06_gap_on_its_mesh_eV": 4.86, "barrier_range_over_the_middle_atoms_eV": 0.56, "barrier_definition": "The bulk's HSE06 conduction edge, lined up on the electrostatic potential at the slab's middle atoms, less the slab's r²SCAN+rVV10 Fermi level. The range is the span of those atoms' line-ups. That span is between single sites of a thin, relaxed slab, and isn't the mean's error. In 173 test designs the innermost atoms alone moved the mean by at most about 0.25 eV.", "bulk_HSE06_and_r2SCAN_edges_seconds_on_16_CPUs": 61, "crystals": ["CaMoO₄ is indexed in I41/a, with a = 5.202 Å, c = 11.306 Å, as DFT relaxed it. It started from the Crystallography Open Database's entry 1570754, which PET-MAD relaxed first.", "AgMg is indexed in Pm-3m, with a = 3.288 Å, as DFT relaxed it. It started from the Crystallography Open Database's entry 1509456, which PET-MAD relaxed first."], "structure_relaxed_by_PET_MAD": {"cell_angstrom": [[0.0, 6.744, 0.0], [-14.713, 0.0, 0.0], [0.0, 0.0, 28.76]], "elements": ["O", "O", "O", "O", "O", "O", "O", "O", "Ca", "Ca", "Ca", "Ca", "Mo", "Mo", "Mo", "Mo", "O", "O", "O", "O", "O", "O", "O", "O", "O", "O", "O", "O", "O", "O", "O", "O", "Ca", "Ca", "Ca", "Ca", "Mo", "Mo", "Mo", "Mo", "O", "O", "O", "O", "O", "O", "O", "O", "O", "O", "O", "O", "O", "O", "O", "O", "Ca", "Ca", "Ca", "Ca", "Mo", "Mo", "Mo", "Mo", "O", "O", "O", "O", "O", "O", "O", "O", "Mg", "Mg", "Mg", "Mg", "Mg", "Mg", "Ag", "Ag", "Ag", "Ag", "Ag", "Ag", "Mg", "Mg", "Mg", "Mg", "Mg", "Mg", "Ag", "Ag", "Ag", "Ag", "Ag", "Ag", "Mg", "Mg", "Mg", "Mg", "Mg", "Mg", "Ag", "Ag", "Ag", "Ag", "Ag", "Ag", "Mg", "Mg", "Mg", "Mg", "Mg", "Mg", "Ag", "Ag", "Ag", "Ag", "Ag", "Ag"], "positions_angstrom": [[-1.695, 5.919, 5.5], [-9.052, 5.919, 5.5], [-1.399, 2.214, 6.372], [-8.756, 2.214, 6.372], [-6.949, 4.402, 6.59], [-14.306, 4.402, 6.59], [-5.829, 1.802, 6.787], [-13.186, 1.802, 6.787], [-5.646, 6.228, 7.315], [-13.003, 6.228, 7.315], [-3.587, 2.626, 7.288], [-10.944, 2.626, 7.288], [-1.885, 6.106, 7.173], [-9.242, 6.106, 7.173], [-14.657, 2.782, 7.171], [-7.3, 2.782, 7.171], [-3.403, 0.334, 7.366], [-10.76, 0.334, 7.366], [-2.314, 4.508, 7.869], [-9.671, 4.508, 7.869], [-0.401, 0.045, 7.966], [-7.758, 0.045, 7.966], [-5.136, 4.104, 8.541], [-12.493, 4.104, 8.541], [-0.275, 2.772, 8.938], [-7.632, 2.772, 8.938], [-5.15, 0.11, 9.483], [-12.507, 0.11, 9.483], [-3.348, 2.328, 9.581], [-10.704, 2.328, 9.581], [-2.224, 6.48, 10.025], [-9.581, 6.48, 10.025], [-1.839, 4.098, 10.274], [-9.196, 4.098, 10.274], [0.0, 0.726, 10.274], [-7.357, 0.726, 10.274], [-5.518, 4.098, 10.274], [-12.874, 4.098, 10.274], [-3.678, 0.726, 10.274], [-11.035, 0.726, 10.274], [-6.94, 5.115, 10.653], [-14.335, 5.06, 10.788], [-5.861, 2.518, 11.029], [-13.153, 2.476, 10.955], [-4.048, 4.678, 11.114], [-11.42, 4.709, 11.078], [-1.588, 2.103, 11.806], [-8.816, 2.058, 11.618], [-4.062, 0.728, 12.021], [-11.274, 0.706, 12.064], [-1.497, 4.635, 12.814], [-8.842, 4.823, 12.537], [-6.972, 0.354, 12.845], [-14.243, 0.324, 12.646], [-5.856, 4.497, 13.263], [-13.066, 4.382, 13.292], [-5.518, 2.169, 13.347], [-12.858, 2.092, 13.209], [-3.602, 5.489, 13.261], [-10.962, 5.363, 13.327], [-1.86, 2.324, 13.546], [-9.25, 2.009, 13.337], [-14.584, 5.402, 13.168], [-7.371, 5.435, 13.342], [-3.42, 3.222, 14.114], [-10.693, 2.999, 13.597], [-2.438, 0.724, 14.258], [-9.506, 0.422, 14.172], [-0.27, 2.669, 14.39], [-7.93, 2.77, 14.3], [-7.789, 5.392, 15.135], [0.171, 5.632, 15.031], [-18.097, 7.196, 16.103], [-13.611, 6.881, 16.331], [-23.596, 6.819, 16.125], [-18.487, 3.587, 16.157], [-13.795, 3.818, 15.835], [-22.924, 3.674, 16.155], [-20.342, 5.668, 16.392], [-16.207, 5.192, 16.728], [-11.228, 5.088, 16.601], [-20.681, 8.524, 16.592], [-15.918, 8.855, 16.808], [-11.435, 8.831, 16.442], [-20.992, 6.952, 18.758], [-15.936, 6.988, 18.751], [-11.118, 7.013, 18.608], [-20.9, 3.677, 18.604], [-16.036, 3.663, 18.871], [-11.024, 3.539, 18.769], [-18.454, 5.381, 18.538], [-13.521, 5.18, 18.591], [-23.458, 5.284, 18.581], [-18.416, 8.667, 18.558], [-13.557, 8.805, 18.458], [-23.334, 8.644, 18.274], [-18.457, 6.987, 20.935], [-13.552, 6.987, 20.935], [-23.361, 6.987, 20.935], [-18.457, 3.614, 20.935], [-13.552, 3.614, 20.935], [-23.361, 3.614, 20.935], [-20.909, 5.3, 20.935], [-16.004, 5.3, 20.935], [-11.1, 5.3, 20.935], [-20.909, 8.673, 20.935], [-16.004, 8.673, 20.935], [-11.1, 8.673, 20.935], [-20.909, 6.987, 23.26], [-16.004, 6.987, 23.26], [-11.1, 6.987, 23.26], [-20.909, 3.614, 23.26], [-16.004, 3.614, 23.26], [-11.1, 3.614, 23.26], [-18.457, 5.3, 23.26], [-13.552, 5.3, 23.26], [-23.361, 5.3, 23.26], [-18.457, 8.673, 23.26], [-13.552, 8.673, 23.26], [-23.361, 8.673, 23.26]]}, "structure_relaxed_by_DFT": {"cell_angstrom": [[0.0, 6.744, 0.0], [-14.713, 0.0, 0.0], [0.0, 0.0, 28.76]], "elements": ["O", "O", "O", "O", "O", "O", "O", "O", "Ca", "Ca", "Ca", "Ca", "Mo", "Mo", "Mo", "Mo", "O", "O", "O", "O", "O", "O", "O", "O", "O", "O", "O", "O", "O", "O", "O", "O", "Ca", "Ca", "Ca", "Ca", "Mo", "Mo", "Mo", "Mo", "O", "O", "O", "O", "O", "O", "O", "O", "O", "O", "O", "O", "O", "O", "O", "O", "Ca", "Ca", "Ca", "Ca", "Mo", "Mo", "Mo", "Mo", "O", "O", "O", "O", "O", "O", "O", "O", "Mg", "Mg", "Mg", "Mg", "Mg", "Mg", "Ag", "Ag", "Ag", "Ag", "Ag", "Ag", "Mg", "Mg", "Mg", "Mg", "Mg", "Mg", "Ag", "Ag", "Ag", "Ag", "Ag", "Ag", "Mg", "Mg", "Mg", "Mg", "Mg", "Mg", "Ag", "Ag", "Ag", "Ag", "Ag", "Ag", "Mg", "Mg", "Mg", "Mg", "Mg", "Mg", "Ag", "Ag", "Ag", "Ag", "Ag", "Ag"], "positions_angstrom": [[-1.695, 5.919, 5.5], [-9.052, 5.919, 5.5], [-1.399, 2.214, 6.372], [-8.756, 2.214, 6.372], [-6.949, 4.402, 6.59], [-14.306, 4.402, 6.59], [-5.829, 1.802, 6.787], [-13.186, 1.802, 6.787], [-5.646, 6.228, 7.315], [-13.003, 6.228, 7.315], [-3.587, 2.626, 7.288], [-10.944, 2.626, 7.288], [-1.885, 6.106, 7.173], [-9.242, 6.106, 7.173], [-14.657, 2.782, 7.171], [-7.3, 2.782, 7.171], [-3.403, 0.334, 7.366], [-10.76, 0.334, 7.366], [-2.314, 4.508, 7.869], [-9.671, 4.508, 7.869], [-0.401, 0.045, 7.966], [-7.758, 0.045, 7.966], [-5.136, 4.104, 8.541], [-12.493, 4.104, 8.541], [-0.275, 2.772, 8.938], [-7.632, 2.772, 8.938], [-5.15, 0.11, 9.483], [-12.507, 0.11, 9.483], [-3.348, 2.328, 9.581], [-10.704, 2.328, 9.581], [-2.224, 6.48, 10.025], [-9.581, 6.48, 10.025], [-1.839, 4.098, 10.274], [-9.196, 4.098, 10.274], [0.0, 0.726, 10.274], [-7.357, 0.726, 10.274], [-5.518, 4.098, 10.274], [-12.874, 4.098, 10.274], [-3.678, 0.726, 10.274], [-11.035, 0.726, 10.274], [-6.956, 5.108, 10.583], [-14.361, 5.07, 10.694], [-5.857, 2.506, 10.996], [-13.16, 2.461, 10.926], [-4.045, 4.694, 11.094], [-11.39, 4.711, 11.038], [-1.584, 2.127, 11.716], [-8.836, 2.075, 11.555], [-4.063, 0.732, 12.018], [-11.287, 0.706, 12.058], [-1.511, 4.681, 12.714], [-8.856, 4.835, 12.499], [-7.0, 0.371, 12.739], [-14.24, 0.329, 12.588], [-5.881, 4.521, 13.232], [-13.092, 4.39, 13.102], [-5.59, 2.183, 13.305], [-12.852, 2.105, 13.182], [-3.626, 5.472, 13.23], [-10.967, 5.354, 13.274], [-1.842, 2.277, 13.478], [-9.254, 1.991, 13.286], [-14.598, 5.408, 13.124], [-7.399, 5.465, 13.328], [-3.404, 3.168, 14.002], [-10.694, 2.976, 13.618], [-2.344, 0.678, 14.198], [-9.534, 0.404, 14.127], [-0.249, 2.667, 14.298], [-7.921, 2.714, 14.263], [-7.808, 5.37, 15.116], [0.202, 5.596, 14.957], [-18.075, 7.167, 16.042], [-13.661, 6.869, 16.301], [-23.65, 6.801, 16.065], [-18.455, 3.519, 16.07], [-13.888, 3.757, 15.853], [-22.908, 3.619, 16.086], [-20.304, 5.602, 16.358], [-16.268, 5.162, 16.66], [-11.316, 5.078, 16.53], [-20.637, 8.474, 16.525], [-15.965, 8.799, 16.749], [-11.482, 8.826, 16.374], [-21.044, 6.922, 18.699], [-15.93, 6.95, 18.699], [-11.104, 6.99, 18.552], [-20.913, 3.64, 18.552], [-16.007, 3.644, 18.798], [-11.012, 3.524, 18.69], [-18.466, 5.347, 18.546], [-13.512, 5.179, 18.549], [-23.481, 5.246, 18.522], [-18.426, 8.636, 18.548], [-13.585, 8.764, 18.473], [-23.321, 8.623, 18.265], [-18.454, 6.968, 20.869], [-13.55, 6.968, 20.869], [-23.359, 6.968, 20.869], [-18.454, 3.595, 20.869], [-13.55, 3.595, 20.869], [-23.359, 3.595, 20.869], [-20.907, 5.281, 20.869], [-16.002, 5.281, 20.869], [-11.098, 5.281, 20.869], [-20.907, 8.654, 20.869], [-16.002, 8.654, 20.869], [-11.098, 8.654, 20.869], [-20.907, 6.968, 23.193], [-16.002, 6.968, 23.193], [-11.098, 6.968, 23.193], [-20.907, 3.595, 23.193], [-16.002, 3.595, 23.193], [-11.098, 3.595, 23.193], [-18.454, 5.281, 23.193], [-13.55, 5.281, 23.193], [-23.359, 5.281, 23.193], [-18.454, 8.654, 23.193], [-13.55, 8.654, 23.193], [-23.359, 8.654, 23.193]]}, "notes_on_the_results": {"warnings": ["By PET-MAD's energies of known phases, these two would react, by 0.54 eV an atom. This is their contact before any new phase has grown."]}, "run_times": ["search of a film's placings with PET-MAD (120 atoms): 204 s on 16 vCPUs (AMD EPYC).", "r²SCAN+rVV10 relaxation of a slab, 5 runs (48 to 120 atoms): 35 to 420 s each on 16 vCPUs (Intel Xeon).", "r²SCAN+rVV10 levels of a slab (120 atoms): 83 s on 16 vCPUs (Intel Xeon)."]}